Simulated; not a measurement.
{"series": "decomposition of an adsorbed fragment, as the crystal changes (reaction: SH* → S* + H*; face: (001)-2×1; cover of the other sites: none; site: the two atoms of one dimer; other atom's group: H)", "what_changes": "the crystal", "about": "These values are gathered from the members' own records, and the series may have further members that aren't given here. A pair of members is compared in the methods that have both. The methods disagree on it if two put it in opposite orders, each by more than any stated margin, and it's otherwise too close to tell if one is within that margin. Signs are counted likewise. A percentage is null where the mean size is within the margin. Agreement between methods doesn't show that they're right.", "quantities": [{"quantity": "the barrier from the lowest earlier minimum on the surface to the saddle, in eV", "methods_and_checks": ["Plane-wave PAW DFT on slabs in the DFT code, with no zero-point terms. A learned potential proposed the structures, r²SCAN+rVV10 converged them, and any other method is a single point on those. This sort of step missed our check against measurements. Against a barrier that we estimated from the measured lifetime of SiH₃ on Si(001) and an assumed prefactor, with zero-point terms added and the lowest of our mechanisms, r²SCAN+rVV10 was 0.34 eV too low (36% of its size). On the same structures the error was 0.34 eV (37%) in HSE06-D3(BJ), 0.53 eV (56%) in rev-vdW-DF2, 0.40 eV (43%) in RPBE. RPBE has no dispersion term, so can put a state that dispersion binds, as it does a large adsorbed molecule, far too high. The methods' agreement is therefore also counted without it."], "members": [{"member": "Ge, at the two atoms of one dimer (Ge–SH and Ge–H)", "note": "Its own record lists a doubt. ", "r²SCAN+rVV10": 1.11, "HSE06-D3(BJ)": 1.28, "rev-vdW-DF2": 1.15, "RPBE": 1.22}, {"member": "Si, at the two atoms of one dimer (Si–SH and Si–H)", "note": "Its own record lists a doubt.", "r²SCAN+rVV10": 0.7, "HSE06-D3(BJ)": 0.9, "rev-vdW-DF2": 0.66, "RPBE": 0.7}], "agreement": {"margin": 0.03, "all methods but RPBE": {"on_each_member's_sign": {"agree": 2, "disagree": 0}, "on_each_pair's_order": {"agree": 1, "disagree": 0}}, "all methods": {"on_each_member's_sign": {"agree": 2, "disagree": 0}, "on_each_pair's_order": {"agree": 1, "disagree": 0}}, "HSE06-D3(BJ) against r²SCAN+rVV10": {"on_each_member's_sign": {"agree": 2, "disagree": 0}, "on_each_pair's_order": {"agree": 1, "disagree": 0}, "mean_difference": 0.185, "mean_absolute_difference_as_percent_of_the_mean_size": 20.4, "mean_absolute_difference_in_changes_between_members_as_percent_of_their_mean_size": 7.3}, "rev-vdW-DF2 against r²SCAN+rVV10": {"on_each_member's_sign": {"agree": 2, "disagree": 0}, "on_each_pair's_order": {"agree": 1, "disagree": 0}, "mean_difference": 0.0, "mean_absolute_difference_as_percent_of_the_mean_size": 4.4, "mean_absolute_difference_in_changes_between_members_as_percent_of_their_mean_size": 19.5}, "RPBE against r²SCAN+rVV10": {"on_each_member's_sign": {"agree": 2, "disagree": 0}, "on_each_pair's_order": {"agree": 1, "disagree": 0}, "mean_difference": 0.055, "mean_absolute_difference_as_percent_of_the_mean_size": 6.1, "mean_absolute_difference_in_changes_between_members_as_percent_of_their_mean_size": 26.8}}}, {"quantity": "the largest rise on the whole way from the reactants to the products, any desorption included, in eV", "methods_and_checks": ["Plane-wave PAW DFT on slabs in the DFT code, with no zero-point terms. A learned potential proposed the structures, r²SCAN+rVV10 converged them, and any other method is a single point on those. This sort of step missed our check against measurements. Against a barrier that we estimated from the measured lifetime of SiH₃ on Si(001) and an assumed prefactor, with zero-point terms added and the lowest of our mechanisms, r²SCAN+rVV10 was 0.34 eV too low (36% of its size). On the same structures the error was 0.34 eV (37%) in HSE06-D3(BJ), 0.53 eV (56%) in rev-vdW-DF2, 0.40 eV (43%) in RPBE. RPBE has no dispersion term, so can put a state that dispersion binds, as it does a large adsorbed molecule, far too high. The methods' agreement is therefore also counted without it."], "members": [{"member": "Ge, at the two atoms of one dimer (Ge–SH and Ge–H)", "note": "Its own record lists a doubt. ", "r²SCAN+rVV10": 1.11, "HSE06-D3(BJ)": 1.28, "rev-vdW-DF2": 1.15, "RPBE": 1.22}, {"member": "Si, at the two atoms of one dimer (Si–SH and Si–H)", "note": "Its own record lists a doubt.", "r²SCAN+rVV10": 0.7, "HSE06-D3(BJ)": 0.9, "rev-vdW-DF2": 0.66, "RPBE": 0.7}], "agreement": {"margin": 0.03, "all methods but RPBE": {"on_each_member's_sign": {"agree": 2, "disagree": 0}, "on_each_pair's_order": {"agree": 1, "disagree": 0}}, "all methods": {"on_each_member's_sign": {"agree": 2, "disagree": 0}, "on_each_pair's_order": {"agree": 1, "disagree": 0}}, "HSE06-D3(BJ) against r²SCAN+rVV10": {"on_each_member's_sign": {"agree": 2, "disagree": 0}, "on_each_pair's_order": {"agree": 1, "disagree": 0}, "mean_difference": 0.185, "mean_absolute_difference_as_percent_of_the_mean_size": 20.4, "mean_absolute_difference_in_changes_between_members_as_percent_of_their_mean_size": 7.3}, "rev-vdW-DF2 against r²SCAN+rVV10": {"on_each_member's_sign": {"agree": 2, "disagree": 0}, "on_each_pair's_order": {"agree": 1, "disagree": 0}, "mean_difference": 0.0, "mean_absolute_difference_as_percent_of_the_mean_size": 4.4, "mean_absolute_difference_in_changes_between_members_as_percent_of_their_mean_size": 19.5}, "RPBE against r²SCAN+rVV10": {"on_each_member's_sign": {"agree": 2, "disagree": 0}, "on_each_pair's_order": {"agree": 1, "disagree": 0}, "mean_difference": 0.055, "mean_absolute_difference_as_percent_of_the_mean_size": 6.1, "mean_absolute_difference_in_changes_between_members_as_percent_of_their_mean_size": 26.8}}}, {"quantity": "the reaction energy, in eV", "methods_and_checks": ["Plane-wave PAW DFT on slabs in the DFT code, with no zero-point terms. A learned potential proposed the structures, r²SCAN+rVV10 converged them, and any other method is a single point on those. This sort of step missed our check against measurements. Against a barrier that we estimated from the measured lifetime of SiH₃ on Si(001) and an assumed prefactor, with zero-point terms added and the lowest of our mechanisms, r²SCAN+rVV10 was 0.34 eV too low (36% of its size). On the same structures the error was 0.34 eV (37%) in HSE06-D3(BJ), 0.53 eV (56%) in rev-vdW-DF2, 0.40 eV (43%) in RPBE. RPBE has no dispersion term, so can put a state that dispersion binds, as it does a large adsorbed molecule, far too high. The methods' agreement is therefore also counted without it."], "members": [{"member": "Ge, at the two atoms of one dimer (Ge–SH and Ge–H)", "note": "Its own record lists a doubt.", "r²SCAN+rVV10": 0.0, "HSE06-D3(BJ)": 0.06, "rev-vdW-DF2": -0.01, "RPBE": 0.18}, {"member": "Si, at the two atoms of one dimer (Si–SH and Si–H)", "note": "Its own record lists a doubt.", "r²SCAN+rVV10": -0.6, "HSE06-D3(BJ)": -0.47, "rev-vdW-DF2": -0.53, "RPBE": -0.44}], "agreement": {"margin": 0.03, "all methods but RPBE": {"on_each_member's_sign": {"agree": 1, "disagree": 0, "too_close_to_tell": 1}, "on_each_pair's_order": {"agree": 1, "disagree": 0}}, "all methods": {"on_each_member's_sign": {"agree": 1, "disagree": 0, "too_close_to_tell": 1}, "on_each_pair's_order": {"agree": 1, "disagree": 0}}, "HSE06-D3(BJ) against r²SCAN+rVV10": {"on_each_member's_sign": {"agree": 1, "disagree": 0, "too_close_to_tell": 1}, "on_each_pair's_order": {"agree": 1, "disagree": 0}, "mean_difference": 0.095, "mean_absolute_difference_as_percent_of_the_mean_size": 31.7, "mean_absolute_difference_in_changes_between_members_as_percent_of_their_mean_size": 11.7}, "rev-vdW-DF2 against r²SCAN+rVV10": {"on_each_member's_sign": {"agree": 1, "disagree": 0, "too_close_to_tell": 1}, "on_each_pair's_order": {"agree": 1, "disagree": 0}, "mean_difference": 0.03, "mean_absolute_difference_as_percent_of_the_mean_size": 13.3, "mean_absolute_difference_in_changes_between_members_as_percent_of_their_mean_size": 13.3}, "RPBE against r²SCAN+rVV10": {"on_each_member's_sign": {"agree": 1, "disagree": 0, "too_close_to_tell": 1}, "on_each_pair's_order": {"agree": 1, "disagree": 0}, "mean_difference": 0.17, "mean_absolute_difference_as_percent_of_the_mean_size": 56.7, "mean_absolute_difference_in_changes_between_members_as_percent_of_their_mean_size": 3.3}}}]}